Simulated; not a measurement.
{"formula": "Sc2Pd5Au", "space_group": "Pbam", "property": "plasma frequency and Fermi velocity", "method": {"name": "r²SCAN", "program": "The DFT code and BoltzTraP2 26.3.1", "known_error": "In our tests on 28 metals, its plasma frequencies missed the measured ones by 13% in the median and were mostly too high, most of all in the magnets Fe and FeSn, at 1.7 and 2.6 times the measured."}, "notes": ["BoltzTraP2 interpolated the bands from 368 irreducible k-points. The sums over the Fermi surface are at 300 K, without spin–orbit coupling. The plasma frequency is Drude's, unscreened. All electrons are taken to have one mean free path λ, which isn't calculated. Correlations that make electrons heavier are left out."], "values": {"plasma_frequency_eV": 3.92, "rms_fermi_velocity_1e5_m_per_s": 6.49, "resistivity_times_mean_free_path_1e-16_ohm_m2": 22.3, "lowest_plasma_frequency_eV": 3.43, "highest_plasma_frequency_eV": 4.2, "resistivity_times_mean_free_path_along_best_axis_1e-16_ohm_m2": 20.0, "resistivity_times_mean_free_path_along_worst_axis_1e-16_ohm_m2": 25.5}, "structure": {"cell": {"a": 5.633, "b": 11.26, "c": 4.023}, "sites": [["Sc", "4g", 0.2344, 0.1299, 0], ["Pd", "2b", 0, 0, 0.5], ["Pd", "4g", 0.2427, 0.3759, 0], ["Pd", "4h", 0.0123, 0.7501, 0.5], ["Au", "2d", 0, 0.5, 0.5]], "relaxed_in": "r²SCAN", "starting_structure": "a calculated one from the Alexandria database"}, "ground_state": {"method": "r²SCAN", "program": "dft", "energy_above_hull_meV_per_atom": 0, "magnetic_order": "none"}, "notes_on_the_results": {"notes": ["The plasma frequency is 4.20 eV along a, 4.10 along b and 3.43 along c, with a root mean square of 3.92. On their own k-mesh, these sums have 0.22 states per eV and atom at the Fermi level.", "The resistivity times λ is 20.0 × 10⁻¹⁶ Ω m² along a, 21.9 along b and 25.5 along c, with a harmonic mean of 22.3."]}, "run_times": {"this_property": ["r²SCAN single point with band energies, 5 runs (16 atoms, 180 k-points): from 13 s (bands at 64 k-points) to 49 s (bands at 368 k-points) on 16 vCPUs, summing to 2.6 min.", "BoltzTraP2, band interpolation and Boltzmann transport, 3 runs (16 atoms, 6 bands): from 6 s (64 irreducible k-points) to 7 s (368 irreducible k-points) on 4 vCPUs (AMD EPYC), summing to 20 s.", "Together these used 42 vCPU-minutes."]}}